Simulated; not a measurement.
{"formula": "GdNiAl4Ge2", "space_group": "R-3m", "property": "Mössbauer parameters", "of": {"nucleus": "155Gd"}, "method": {"name": "r²SCAN", "program": "dft", "known_error": "In our tests its isomer shifts missed 17 measured ones by 0.02 mm/s on average, of a range of 0.7."}, "notes": ["The parameters are for atoms at rest. Velocities are for the γ ray of 86.5 keV. The coupling is eQVzz, for the ground level's tabulated quadrupole moment Q of +1270 mb (Stone, IAEA, INDC(NDS)-0833, 2021).", "The isomer shift is against a source in SmPd₃, from the density at the nucleus by a straight line that is fitted to the measured shifts of 17 sites. Thirteen of those sites are in closely related silicides, and none is in an oxide. In our tests on three metals, Vzz was 0.4 to 1.6 times the measured one.", "Spin–orbit coupling is left out, which can move the gradients at and beside Gd. In our tests it moved some heavy elements' by next to nothing, and Bi's in Bi₂Se₃ by over half.", "The gradients are those of the magnetic state, whose order, uneven filling of the orbitals or slight distortion can give a site a gradient or an asymmetry that the structure's symmetry forbids.", "The remaining notes are on the crystal's structure and ground state.", "r²SCAN can choose the wrong magnetic order in a metal."], "caution": "The crystal's structure or ground state is in some doubt; see the notes after the results.", "values": {"sites": {"Gd": {"isomer_shift_mm_per_s": 0.54, "quadrupole_coupling_mm_per_s": 1.03, "Vzz_1e21_V_per_m2": 2.35, "asymmetry": 0, "Vzz_axis": "along c"}}}, "structure": {"cell": {"a": 4.078, "c": 30.991}, "sites": [["Gd", "3a", 0, 0, 0], ["Ni", "3b", 0, 0, 0.5], ["Al", "6c", 0, 0, 0.1889], ["Al", "6c", 0, 0, 0.4232], ["Ge", "6c", 0, 0, 0.2758]], "relaxed_in": "r²SCAN", "starting_structure": "a calculated one from the Open Quantum Materials Database"}, "ground_state": {"method": "r²SCAN", "program": "dft", "energy_above_hull_meV_per_atom": 0, "magnetic_order": "antiferromagnetic", "kind_of_order_is_decided_in_this_method": false}, "notes_on_the_results": {"notes": ["No hyperfine field is given, since in our tests at Eu and Gd its contact part was 3 to 8 times the whole measured field.", "The remaining notes are on the crystal's structure and ground state.", "The magnetic order is undecided, since the lowest states are too close to rank with confidence."]}, "run_times": {"this_property": ["r²SCAN single point with electric field gradients, 2 runs (16 atoms, spin-polarised): 19 s (361 k-points) and 35 s (800 k-points) on 16 vCPUs (AMD EPYC)."]}}